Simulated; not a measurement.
{"formula": "PtSnTe", "space_group": "P2_13", "property": "Mössbauer parameters", "of": {"nucleus": "119Sn"}, "method": {"name": "r²SCAN", "program": "dft", "known_error": "In our tests its isomer shifts missed 27 measured ones by 0.12 mm/s on average, and its splittings were typically a quarter off, and too large for tin(II)."}, "notes": ["The parameters are for atoms at rest. Velocities are for the γ ray of 23.87 keV. The splitting has the sign of eQVzz, for the excited level's tabulated quadrupole moment Q of −132 mb (Stone, IAEA, INDC(NDS)-0833, 2021).", "The isomer shift is against CaSnO₃ or SnO₂, from the density at the nucleus by a straight line that is fitted to the measured shifts of 27 sites. How well it ranks similar crystals hasn't been tested.", "Spin–orbit coupling is left out, which can move the gradients at and beside Pt, Sn and Te. In our tests it moved some heavy elements' by next to nothing, and Bi's in Bi₂Se₃ by over half."], "caution": "The crystal's structure or ground state is in some doubt; see the notes after the results.", "structure": {"cell": {"a": 6.544}, "sites": [["Pt", "4a", 0.2533, 0.2533, 0.2533], ["Sn", "4a", 0.8761, 0.8761, 0.8761], ["Te", "4a", 0.6231, 0.6231, 0.6231]], "relaxed_in": "r²SCAN", "starting_structure": "a calculated one from the Materials Project"}, "values": {"sites": {"Sn": {"isomer_shift_mm_per_s": 2.07, "quadrupole_splitting_mm_per_s": -1.6, "Vzz_1e21_V_per_m2": 19.3, "asymmetry": 0, "Vzz_axis": "along ⟨111⟩ (towards a neighbouring Te)"}}}, "ground_state": {"method": "r²SCAN", "program": "dft", "energy_above_hull_meV_per_atom": 14, "magnetic_order": "none"}, "notes_on_the_results": {"notes": ["By Löwdin's projections, Sn's valence shell holds 1.56 s and 2.45 p electrons, of which the p orbital along the axis of Vzz holds 0.66 electrons, and the two across it 0.89 each on average. These counts move charge from anions to cations, so they compare only between sites with like neighbours, and to about 0.03 electron. In our tests such counts followed large changes of a gradient, but not always those of about 10%. In a few test crystals an s electron was worth about +3.6 mm/s of shift, and a p electron −0.4.", "The remaining notes are on the crystal's structure and ground state.", "The crystal lies 14 meV per atom above another structure of this formula, one built by analogy in space group Pbca.", "Without spin–orbit coupling, a narrow gap in r²SCAN of a compound of Sb, Te, Hg or Tl can be too wide as well as too narrow."]}, "run_times": {"this_property": ["r²SCAN single point with electric field gradients (12 atoms, 128 k-points): 11 s on 4 vCPUs (AMD EPYC).", "r²SCAN single point (12 atoms, 128 k-points): 17 s on 4 vCPUs (AMD EPYC).", "Together these used 1.9 vCPU-minutes."]}}